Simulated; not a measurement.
{"formula": "Ag2CuTe2S6", "space_group": "C2/m", "property": "Bader charges", "method": {"name": "r²SCAN, with Bader's analysis of the density", "program": "our DFT code", "known_error": "In our tests on over 100 crystals, our DFT code's and VASP's mean charges of an element differed by 0.01 e in the median, and by about 0.3 e at most, in perchlorates, where our DFT code's match a calculation with all the electrons."}, "notes": ["A Bader charge is not an oxidation state: in a salt it's usually smaller, and in an alloy it also counts how the atoms share the space.", "Our own script averages the atoms' charges, and gives any maximum of the density on a bond between two like atoms of a non-metal or metalloid to those atoms.", "Electrons between the atoms, as in an electride, count as an atom's unless the density has a maximum there.", "The values leave out spin–orbit coupling."], "caution": "The crystal's structure or ground state is in some doubt; see the notes after the results.", "structure": {"cell": {"a": 6.538, "b": 11.428, "c": 6.791, "beta": 111.29}, "sites": [["Ag", "4g", 0, 0.1672, 0], ["Cu", "2c", 0, 0, 0.5], ["Te", "4h", 0, 0.3308, 0.5], ["S", "4i", 0.1966, 0, 0.2786], ["S", "8j", 0.2475, 0.3281, 0.2605]], "relaxed_in": "r²SCAN", "starting_structure": "a calculated one from the Alexandria database"}, "values": {"mean_charges_e": {"Ag": 0.52, "Cu": 0.69, "Te": 1.21, "S": -0.69}, "mean_basin_volumes_Å3": {"Ag": 18.4, "Cu": 12.2, "Te": 20.0, "S": 24.4}}, "ground_state": {"method": "r²SCAN", "program": "our DFT code", "energy_above_hull_meV_per_atom": 104, "magnetic_order": "antiferromagnetic"}, "notes_on_the_results": {"notes": ["The remaining notes are on the crystal's structure and ground state.", "Only some starts reach its moments, and DFT often gives such a metal moments that the real one lacks, so this one's may not be real.", "The ground state's Fermi level lies about 0.5 eV below a gap of about 0.3 eV, with 2 holes between them for every 22 atoms."]}, "run_times": {"this_property": ["Our DFT code, r²SCAN single point with Bader charges (22 atoms, 256 k-points, spin-polarised): 2.2 min on 16 vCPUs (AMD EPYC)."]}}